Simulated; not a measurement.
{"formula": "Ni2CuB2", "space_group": "P4/mbm", "property": "electric field gradients and quadrupole couplings", "method": {"name": "r²SCAN", "program": "our DFT code", "known_error": "In our tests on 74 crystals, 83 quadrupole couplings of various elements lay typically 10% from the measured ones, and within 25% four times in five, though small ones can be far off."}, "notes": ["The gradients are for atoms at rest. Vzz is the tensor's principal value of largest size. A coupling is the size of eQVzz/h, for the isotope's tabulated quadrupole moment Q (Stone, IAEA, INDC(NDS)-0833, 2021).", "The gradient at Ni is less sure than the known error says. In our repeats of gradients over 0.3 × 10²¹ V/m² that passed our other checks, our DFT code's and VASP's sizes differed by over a quarter at 17 of 48 sites of Ni and 12 of 44 of Ir, against 4% of all others."], "caution": "Some of these results are doubtful; see the notes after them.", "structure": {"cell": {"a": 5.565, "c": 2.733}, "sites": [["Ni", "4g", 0.1648, 0.6648, 0], ["Cu", "2b", 0, 0, 0.5], ["B", "4h", 0.3813, 0.8813, 0.5]], "relaxed_in": "r²SCAN", "starting_structure": "a calculated one from the Alexandria database"}, "values": {"sites": {"Ni": {"Vzz_1e21_V_per_m2": -4.08, "asymmetry": 0.29, "isotope": "61Ni", "quadrupole_coupling_size_MHz": 16.0, "highest_NQR_line_MHz": 8.11}, "Cu": {"Vzz_1e21_V_per_m2": -0.88, "asymmetry": 0.0, "Vzz_axis": "along c", "isotope": "63Cu", "quadrupole_coupling_size_MHz": 4.68, "highest_NQR_line_MHz": 2.34}, "B": {"Vzz_1e21_V_per_m2": -0.34, "asymmetry": 0.83, "isotope": "11B", "quadrupole_coupling_size_MHz": 0.331, "highest_NQR_line_MHz": 0.184}}}, "ground_state": {"method": "r²SCAN", "program": "our DFT code", "energy_above_hull_meV_per_atom": 64, "magnetic_order": "none"}, "notes_on_the_results": {"notes": ["By Löwdin's projections, Cu's d orbitals hold 9.65 electrons, and dxy + dx²−y² − (dxz + dyz)/2 − dz² is −0.11, with z along the axis of Vzz. These counts move charge from anions to cations, so they compare only between sites with like neighbours, and to about 0.03 electron. A positive imbalance makes Vzz more positive, but uneven p orbitals, which aren't counted, often outweigh it.", "At Ni and B, a coarser mesh of k-points may change the gradient by up to a quarter, or by 0.04 × 10²¹ V/m² where it is small.", "Where the asymmetry is near 1, Vzz's sign and axis say little."]}, "run_times": {"this_property": ["Our DFT code, r²SCAN single point with electric field gradients (10 atoms, 4,598 k-points): 15 s on 16 vCPUs (AMD EPYC).", "Our DFT code, r²SCAN single point with electric field gradients (10 atoms, 2,048 k-points): 26 s on 4 vCPUs (AMD EPYC).", "Our DFT code, r²SCAN single point (10 atoms, 1,078 k-points): 24 s on 4 vCPUs (AMD EPYC).", "Together these used 7.3 vCPU-minutes."]}}